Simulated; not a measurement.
{"material": "AlN with Lu on 41.7% of the cation sites, stress-free", "series": ["AlN with 20 X on cation sites, in a cell of 48 formula units, stress-free: the element X changes", "AlN with n Lu on cation sites, in a cell of 48 formula units, stress-free: the number n changes"], "method": "Plane-wave PAW DFT in our DFT code, with static nuclei, in a neutral periodic cell of 48 formula units, Al28Lu20N48. Structures were searched with the learned potential PET-MAD, which also proposed the steps, and relaxed on r²SCAN+rVV10's forces at the k-point (¼, ¼, ¼). Values in r²SCAN, PBEsol and LDA are each relaxed again in that functional, on its own lattice, and HSE06's are single points on the r²SCAN+rVV10 structures. Energies, gaps and charges are taken on four k-points that include Γ, after a search for lower electronic states, which also tries spin in the main method, and in the others if the gap is narrow. A gap is between the last filled and the first empty level there, a defect's included. The smooth cutoff is centred at 570 eV, or 510 eV in HSE06. The cell's size and c/a are free, and it keeps its hexagonal shape. The cations are in one fixed quasi-random arrangement. Coordinations are Hoppe's effective ones, with their weighted bond lengths. The dopants' and vacancies' sites aren't searched again in the reversed state, so it can differ in energy. Uniform reversal is a climbing elastic band on which the columns of atoms along c are held in step. The atoms are otherwise free. A barrier is its top over the starting state. That top wasn't tested for a second unstable direction, so a lower way may lie beside it. The polarisation is half the charge that a reversal moves along c, by Berry phases. Those phases, and the images' and the reversed state's energies, are at (¼, ¼, ¼). The steepest slope is the field along c at which the band's own path would run downhill throughout. Nothing is relaxed in a field, so it only estimates the intrinsic coercive field. Real films switch by nuclei and moving walls, at lower fields. The free path holds no atoms, and its barrier depends on the cell's size. It was searched with PET-MAD, on which its way between the saddles rests. The other methods have only the saddle that is highest in the main one.", "known_errors": ["The checks against measurements give mean differences, for r²SCAN+rVV10 unless another method is named. Our marks were set beforehand. A value's is in brackets, and changes between compositions or stresses have to be within 50% of their size, with 80% going the right way.", "The polarisation, against the remanent one of AlScN, AlBN, AlYN, AlGdN, GaScN and ZnMgO films: 7% off on 15 values (mark 10%); the changes are 37% off; 6 of 6 go the right way. This met our marks.", "The steepest slope of a uniform reversal's energy against its polarisation, in stress-free cells, against alloy films' coercive fields: 4.0 times as large on 9 values (mark 50%). This missed our marks. In clamped AlScN it's 6 times. Films switch by nuclei and moving walls.", "That slope's relative changes, against those of coercive fields: the changes are 39% off; 12 of 14 go the right way. This met our marks.", "Barriers have no measured values. Other dopants weren't checked, nor the effects of vacancies.", "VASP's r²SCAN+rVV10 differs by 1% on 6 barriers (of 228 meV per formula unit on average).", "In undoped crystals, on 24 barriers (of 409 meV per formula unit on average), the differences from the RPA are 3% for r²SCAN+rVV10, 4% for r²SCAN, 8% for PBEsol, 4% for LDA and 2% for HSE06.", "The free path is searched twice, the second time harder, and the lower sound one is kept. ", "Our DFT code warns that the Berry phases' mesh is coarse, but 2×2×4 k-points changed 7 polarisations by 0.2% at most.", "Another quasi-random arrangement of the dopants changed 12 uniform barriers by 4% on average, and 19 meV per formula unit at most."], "starting_state": {"r²SCAN+rVV10": {"a_A": 3.367, "c_A": 5.138, "c_over_a": 1.526, "mean_u": 0.3953, "least_and_most_buckling_of_a_column_A": [0.3, 0.71], "volume_per_cation_site_A3": 25.22, "by_element": {"Al": {"coordination": 3.9, "bond_A": 1.924, "bader_charge_e": 2.48}, "Lu": {"coordination": 4.0, "bond_A": 2.168, "bader_charge_e": 1.92}, "N": {"coordination": 3.6, "bond_A": 1.987, "bader_charge_e": -2.25}}}, "gap_eV": {"r²SCAN+rVV10": 3.31, "HSE06": 4.03}}, "uniform_reversal": {"by the layered hexagonal structure": {"motion": "Each buckled layer flattens, and buckles the other way.", "barrier_meV_per_formula_unit": {"r²SCAN+rVV10": 128.1, "r²SCAN": 137.1, "PBEsol": 97.6, "LDA": 93.8, "HSE06": 130.2}, "polarisation_uC_per_cm2": {"r²SCAN+rVV10": 103.0, "r²SCAN": 103.6, "PBEsol": 101.9, "LDA": 102.8}, "steepest_slope_as_a_field_there_and_back_MV_per_cm": {"r²SCAN+rVV10": [14.5, 16.6], "r²SCAN": [15.1, 17.1], "PBEsol": [12.0, 13.2], "LDA": [12.0, 13.5]}, "reversed_state's_energy_meV_per_formula_unit": {"r²SCAN+rVV10": -5.7, "r²SCAN": -5.2, "PBEsol": -5.3, "LDA": -5.7}, "r²SCAN+rVV10": {"anions'_mean_travel_against_the_cations_A": 1.073, "effective_charge_of_an_anion_over_that_travel_e": -3.02, "images": {"charge_switched_uC_per_cm2": [0.0, 6.5, 15.2, 28.0, 46.5, 72.4, 105.4, 135.1, 159.8, 177.9, 190.7, 199.3, 206.0], "energy_meV_per_formula_unit": [0.0, 6.7, 25.8, 54.0, 87.1, 115.7, 127.4, 117.3, 89.7, 54.7, 22.9, 1.4, -5.7], "largest_force_left_eV_per_A": 0.07}}, "top": {"r²SCAN+rVV10": {"a_A": 3.545, "c_A": 4.484, "c_over_a": 1.265, "mean_u": 0.5019, "least_and_most_buckling_of_a_column_A": [-0.02, 0.01], "volume_per_cation_site_A3": 24.4, "by_element": {"Al": {"coordination": 4.2, "bond_A": 1.977, "bader_charge_e": 2.49}, "Lu": {"coordination": 4.7, "bond_A": 2.205, "bader_charge_e": 1.93}, "N": {"coordination": 4.1, "bond_A": 2.048, "bader_charge_e": -2.26}}}, "gap_eV": {"r²SCAN+rVV10": 1.74, "HSE06": 2.53}}}}, "lowest_free_path_found": {"search": "PET-MAD relaxed 10 paths, towards 1 reversed state. The one that was kept, by its r²SCAN+rVV10 top, began as the route by the layered hexagonal structure, taken by single columns. It has 17 high summits in PET-MAD, of which r²SCAN+rVV10 refined 1.", "barrier_meV_per_formula_unit": {"r²SCAN+rVV10": 52.0, "r²SCAN": 49.1, "PBEsol": 48.9, "LDA": 51.2, "HSE06": 44.2}, "r²SCAN+rVV10": {"barrier_eV_per_cell": 2.5, "barrier_over_the_lowest_uniform_one": 0.41, "columns_at_the_top": {"under a fifth of the way": 14, "on their way": 1, "over four fifths of the way": 9}}, "top": {"r²SCAN+rVV10": {"a_A": 3.391, "c_A": 5.119, "c_over_a": 1.51, "mean_u": 0.4698, "least_and_most_buckling_of_a_column_A": [-0.7, 0.68], "volume_per_cation_site_A3": 25.49, "by_element": {"Al": {"coordination": 3.9, "bond_A": 1.918, "bader_charge_e": 2.48}, "Lu": {"coordination": 4.1, "bond_A": 2.178, "bader_charge_e": 1.93}, "N": {"coordination": 3.5, "bond_A": 1.983, "bader_charge_e": -2.25}}}, "gap_eV": {"r²SCAN+rVV10": 2.95, "HSE06": 3.67}}}, "changes": {"from": "AlN, stress-free", "the barrier to uniform reversal by the layered hexagonal structure, in meV per formula unit": {"r²SCAN+rVV10": -98.1, "r²SCAN": -97.7, "PBEsol": -96.9, "LDA": -100.3, "HSE06": -93.4, "methods_agree_on_the_sign": "yes"}, "the barrier on the lowest free path found, in meV per formula unit": {"r²SCAN+rVV10": -43.0, "r²SCAN": -42.3, "PBEsol": -43.6, "LDA": -44.8, "HSE06": -47.8, "methods_agree_on_the_sign": "yes"}, "the polarisation that reverses by the layered hexagonal structure, in μC/cm²": {"r²SCAN+rVV10": -32.0, "r²SCAN": -31.1, "PBEsol": -31.9, "LDA": -33.2, "methods_agree_on_the_sign": "yes"}}, "r²SCAN+rVV10_structure_at_the_top_by_the_layered_hexagonal_structure": {"cell_A": [[10.635, 0.0, 0.0], [0.0, 12.281, 0.0], [0.0, 0.0, 8.969]], "fractional_positions": {"Al": "0.9979 0.0100 0.9613; 0.1590 0.2441 0.9627; 0.9926 0.0043 0.4823; 0.1588 0.2486 0.4827; 0.9961 0.1687 0.7164; 0.1517 0.4095 0.7174; 0.9916 0.6679 0.2280; 0.1202 0.9110 0.2284; 0.9895 0.4980 0.4826; 0.9885 0.6654 0.7161; 0.1613 0.9263 0.7179; 0.3426 0.1784 0.2272; 0.5023 0.4158 0.2297; 0.5072 0.2521 0.4753; 0.5058 0.7483 0.9634; 0.5198 0.9206 0.2233; 0.5082 0.9144 0.7252; 0.8352 0.2495 0.9573; 0.6785 0.9969 0.4902; 0.8361 0.2488 0.4888; 0.6778 0.1642 0.7155; 0.8326 0.4137 0.7152; 0.6677 0.4986 0.9638; 0.8344 0.9077 0.2402; 0.6753 0.4982 0.4827; 0.8342 0.7451 0.4840; 0.6751 0.6636 0.7208; 0.8430 0.9160 0.7087", "Lu": "0.0019 0.1587 0.2261; 0.1582 0.4076 0.2277; 0.9908 0.4944 0.9616; 0.1550 0.7641 0.9715; 0.1478 0.7568 0.4741; 0.3358 0.9995 0.9876; 0.5091 0.2504 0.9782; 0.3390 0.0059 0.4576; 0.3306 0.1690 0.7200; 0.5122 0.4159 0.7184; 0.3315 0.4934 0.9724; 0.3320 0.6738 0.2215; 0.3291 0.4904 0.4747; 0.5125 0.7554 0.4818; 0.3294 0.6728 0.7250; 0.6817 0.9963 0.9619; 0.6684 0.1576 0.2380; 0.8250 0.4154 0.2292; 0.8304 0.7543 0.9636; 0.6681 0.6648 0.2227", "N": "0.9755 0.9894 0.2331; 0.1811 0.2353 0.2342; 0.9948 0.1650 0.4870; 0.1417 0.4070 0.4810; 0.0058 0.0044 0.7143; 0.1474 0.2530 0.7143; 0.9969 0.1682 0.9580; 0.1574 0.3960 0.9653; 0.9932 0.5174 0.2344; 0.1401 0.7551 0.2243; 0.9815 0.6555 0.4922; 0.1495 0.9343 0.4433; 0.9945 0.4969 0.7133; 0.1453 0.7705 0.7223; 0.9956 0.6647 0.9565; 0.1477 0.9386 0.0055; 0.3911 0.0252 0.2230; 0.4955 0.2605 0.2366; 0.3356 0.1875 0.4732; 0.5190 0.4118 0.4733; 0.3269 0.9854 0.7237; 0.5211 0.2402 0.7160; 0.3196 0.1781 0.9769; 0.5156 0.4236 0.9765; 0.3419 0.4914 0.2255; 0.5028 0.7692 0.2177; 0.3283 0.6705 0.4744; 0.5215 0.9279 0.4977; 0.3144 0.4896 0.7230; 0.5182 0.7491 0.7278; 0.3408 0.6769 0.9723; 0.5097 0.9012 0.9527; 0.6804 0.9778 0.2387; 0.8352 0.2471 0.2310; 0.6751 0.1634 0.4864; 0.8314 0.4118 0.4870; 0.6820 0.0016 0.7146; 0.8358 0.2500 0.7162; 0.6882 0.1694 0.9656; 0.8147 0.4056 0.9599; 0.6499 0.4937 0.2304; 0.8466 0.7549 0.2377; 0.6838 0.6567 0.4820; 0.8394 0.9124 0.4921; 0.6868 0.5074 0.7188; 0.8308 0.7510 0.7132; 0.6556 0.6552 0.9634; 0.8594 0.9232 0.9606"}}, "run_times": ["one route's r²SCAN+rVV10 relaxations and elastic bands in our DFT code, with starts and steps from PET-MAD (96 atoms): 1,092 s on 4 vCPUs (AMD EPYC).", "a search for paths with PET-MAD, and its r²SCAN+rVV10 saddles in our DFT code (96 atoms): 2,425 s on 8 vCPUs (AMD EPYC).", "a search for paths with PET-MAD, and its r²SCAN+rVV10 saddles in our DFT code (96 atoms): 4,305 s on 16 vCPUs (AMD EPYC).", "r²SCAN+rVV10 single points in our DFT code, with a search for lower electronic states and Bader charges (96 atoms): 485 s on 8 vCPUs (AMD EPYC).", "the phases, bands and saddle relaxed again in r²SCAN, in our DFT code, with steps from PET-MAD (96 atoms): 1,107 s on 4 vCPUs (AMD EPYC).", "r²SCAN single points in our DFT code, with a search for lower electronic states (96 atoms): 118 s on 8 vCPUs (AMD EPYC).", "the phases, bands and saddle relaxed again in PBEsol, in our DFT code, with steps from PET-MAD (96 atoms): 1,117 s on 4 vCPUs (AMD EPYC).", "PBEsol single points in our DFT code, with a search for lower electronic states (96 atoms): 79 s on 8 vCPUs (AMD EPYC).", "the phases, bands and saddle relaxed again in LDA, in our DFT code, with steps from PET-MAD (96 atoms): 723 s on 4 vCPUs (AMD EPYC).", "LDA single points in our DFT code, with a search for lower electronic states (96 atoms): 73 s on 8 vCPUs (AMD EPYC).", "HSE06 single points in our DFT code, with a search for lower electronic states (96 atoms): 51 s on one H100.", "r²SCAN+rVV10 single points in our DFT code, with a search for lower electronic states and Berry phases (96 atoms): 183 s on 8 vCPUs (AMD EPYC).", "r²SCAN single points in our DFT code, with a search for lower electronic states and Berry phases (96 atoms): 159 s on 8 vCPUs (AMD EPYC).", "PBEsol single points in our DFT code, with a search for lower electronic states and Berry phases (96 atoms): 118 s on 8 vCPUs (AMD EPYC).", "LDA single points in our DFT code, with a search for lower electronic states and Berry phases (96 atoms): 132 s on 8 vCPUs (AMD EPYC)."]}